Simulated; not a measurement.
{"formula": "La4Au3Al", "space_group": "Pmm2", "property": "electric field gradients and quadrupole couplings", "method": {"name": "r²SCAN", "program": "dft", "known_error": "In our tests on 74 crystals, none a known magnet or with a U, 83 quadrupole couplings lay typically 10% from the measured ones, but small ones can be far off, and in four salts with nearly degenerate d orbitals Fe's Mössbauer splittings were mostly 1.6 to 3 times too large."}, "notes": ["The gradients are for atoms at rest. Vzz is the tensor's principal value of largest size. A coupling is the size of eQVzz/h, for the isotope's tabulated quadrupole moment Q (Stone, IAEA, INDC(NDS)-0833, 2021). A site's number counts its element's sites in the structure's order. The gradients are calculated with harder PAW data than usual, which can change the gradients at elements other than Au by about a tenth.", "Spin–orbit coupling is left out, which can move the gradients at and beside Au. In our tests it moved some heavy elements' by next to nothing, and Bi's in Bi₂Se₃ by over half.", "The gradients are those of the magnetic state, whose order, uneven filling of the orbitals or slight distortion can give a site a gradient or an asymmetry that the structure's symmetry forbids. Where it makes a site's atoms differ, the largest is given. An NQR line leaves out the hyperfine field of that order, which would split it."], "caution": "Some of these results are doubtful; see the notes after them.", "structure": {"cell": {"a": 4.046, "b": 4.735, "c": 11.737}, "sites": [["La", "1a", 0, 0, 0], ["La", "1b", 0, 0.5, 0.2841], ["La", "1c", 0.5, 0, 0.5081], ["La", "1d", 0.5, 0.5, 0.7774], ["Au", "1a", 0, 0, 0.7254], ["Au", "1b", 0, 0.5, 0.5574], ["Au", "1c", 0.5, 0, 0.2191], ["Al", "1d", 0.5, 0.5, 0.07]], "relaxed_in": "r²SCAN", "starting_structure": "a calculated one from the Alexandria database"}, "values": {"sites": {"La1": {"Vzz_1e21_V_per_m2": -2.5, "asymmetry": 0.15, "isotope": "139La", "quadrupole_coupling_size_MHz": 12.4, "highest_NQR_line_MHz": 2.66}, "La2": {"Vzz_1e21_V_per_m2": 3.87, "asymmetry": 0.17, "isotope": "139La", "quadrupole_coupling_size_MHz": 19.3, "highest_NQR_line_MHz": 4.12}, "La3": {"Vzz_1e21_V_per_m2": -2.84, "asymmetry": 0.39, "isotope": "139La", "quadrupole_coupling_size_MHz": 14.1, "highest_NQR_line_MHz": 2.98}, "La4": {"Vzz_1e21_V_per_m2": -3.71, "asymmetry": 0.06, "isotope": "139La", "quadrupole_coupling_size_MHz": 18.5, "highest_NQR_line_MHz": 3.96}, "Al": {"Vzz_1e21_V_per_m2": -1.14, "asymmetry": 0.61, "isotope": "27Al", "quadrupole_coupling_size_MHz": 4.06, "highest_NQR_line_MHz": 1.14}}}, "ground_state": {"method": "r²SCAN", "program": "dft", "energy_above_hull_meV_per_atom": 52, "magnetic_order": "ferromagnetic", "kind_of_order_is_decided_in_this_method": false}, "notes_on_the_results": {"notes": ["By Löwdin's projections, Au1's d orbitals hold 9.56 electrons, and dxy + dx²−y² − (dxz + dyz)/2 − dz² is −0.01, with z along the axis of Vzz; Au2's d orbitals hold 9.56 electrons, and dxy + dx²−y² − (dxz + dyz)/2 − dz² is −0.01, with z along the axis of Vzz; Au3's d orbitals hold 9.55 electrons, and dxy + dx²−y² − (dxz + dyz)/2 − dz² is −0.03, with z along the axis of Vzz. These counts move charge from anions to cations, so they compare only between sites with like neighbours, and to about 0.03 electron. A positive imbalance makes Vzz more positive, but uneven p orbitals, which aren't counted, often outweigh it.", "At La1, La2, La3, La4 and Al, a coarser mesh of k-points may change the gradient by up to a quarter, or by 0.04 × 10²¹ V/m² where it is small.", "The remaining notes are on the crystal's structure and ground state.", "The magnetic order is undecided, since a rougher run with opposed spins, which are slight within the atomic spheres, ended near or below parallel spins and wasn't followed up. DFT often gives a metal weak moments that the real one lacks, so this one's may not be real."]}, "run_times": {"this_property": ["r²SCAN single point with electric field gradients, 2 runs (8 atoms, spin-polarised, 800 eV cutoff): 5.6 min (864 k-points) and 12 min (1,680 k-points) on 16 vCPUs.", "r²SCAN single point (8 atoms, 378 k-points, spin-polarised): 78 s on 16 vCPUs (AMD EPYC).", "Together these used 5.1 vCPU-hours."]}}